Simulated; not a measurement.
{"formula": "Mg2Cd2Te3Se", "space_group": "C2", "property": "point defect", "of": {"defect": "Cd vacancy"}, "method": {"name": "HSE06 supercell at one k-point, with the atoms held where r²SCAN+rVV10 left them after a search in PBEsol, and corrected for its size", "program": "VASP 6.6.1, with our DFT code for the band gap and the permittivities, and pydefect 0.10.1 for the correction", "known_error": "This sort of defect wasn't checked systematically, but donors' levels deeper than 0.1 eV were 0.3 eV from measured ones on average, and anion vacancies' 0.5 eV; it binds localised holes less deeply than our study in r²SCAN, by up to 2 eV in the widest gaps."}, "notes": ["Charges from +4 to −2 were calculated, in a supercell of 48 atoms whose images lie 11.9 Å apart. There, at one mean-value k-point, away from Γ, VASP relaxed 52 defect structures with PBEsol, and then, with r²SCAN+rVV10, the best at each charge that the defect held. A relaxation stops, often at its first step in the second functional, once it is predicted to gain under 4 meV more in the first or 8 meV in the second, and that gain is counted. One that runs out of steps may have up to 50 meV left. The size correction (after Kumagai and Oba) uses a static permittivity of 8.5 to 8.6 by axis.", "The remaining notes are on the crystal's structure and ground state.", "The gap in r²SCAN+rVV10 is typically 20 to 30% too narrow, by our tests.", "With spin–orbit coupling a gap in r²SCAN+rVV10 is usually too narrow, so it needn't be nearer the real one than the gap without."], "caution": "Some of these results are doubtful; see the notes after them.", "values": {"host_band_gap_eV": 2.32, "stable_charges": [2, 0, -1, -2], "further_charges_may_be_stable": true, "transition_levels": [{"charges": "+2/0", "above_valence_band_eV": 0.57, "below_conduction_band_eV": 1.75}, {"charges": "0/-1", "above_valence_band_eV": 0.95, "below_conduction_band_eV": 1.38}, {"charges": "-1/-2", "above_valence_band_eV": 0.97, "below_conduction_band_eV": 1.36}]}, "structure": {"cell": {"a": 14.217, "b": 6.359, "c": 6.354, "beta": 116.51}, "sites": [["Mg", "4c", 0.1182, 0, 0.3837], ["Cd", "4c", 0.1219, 0.5252, 0.8632], ["Te", "2a", 0, 0.2572, 0], ["Te", "4c", 0.2498, 0.2652, 0.7406], ["Se", "2b", 0, 0.77, 0.5]], "relaxed_in": "r²SCAN+rVV10", "starting_structure": "a calculated one from the Open Quantum Materials Database"}, "ground_state": {"method": "r²SCAN+rVV10", "program": "our DFT code", "energy_above_hull_meV_per_atom": 42, "magnetic_order": "none"}, "notes_on_the_results": {"notes": ["VASP then ran HSE06 on six of the defect's structures and on the perfect cell, with the atoms held. Those are the states that were stable in r²SCAN or might become so, and the hybrid hasn't tested any other charge. The valence-band top is the perfect cell's highest level, moved by r²SCAN's step from its k-point to the true top, and the gap of 2.3 eV is HSE06's by our DFT code. These values leave out spin–orbit coupling, which narrows the ground state's gap by 0.20 eV.", "As the Fermi level rises through the gap, the defect's charge goes from +2 to 0, then −1, then −2. (+2/0) lies 0.57 eV above the valence-band top and 1.75 eV below the conduction-band bottom. It takes more than one electron at once, and there the charge +1 lies at most 0.57 eV higher (which is what a free hole adds to the charge of 0), so the size of any negative U isn't known. (0/−1) lies 0.95 eV above the valence-band top and 1.38 eV below the conduction-band bottom. (−1/−2) lies 0.97 eV above the valence-band top and 1.36 eV below the conduction-band bottom.", "Counting from the valence-band top, the study from r²SCAN+rVV10's energies, in the same gap, has (+2/−1) unsettled at 0.45 eV; (−1/−2) at 1.27 eV. That study's energy at a charge of −1 isn't plain r²SCAN's, whose self-interaction tends to spread a carrier. The trapped hole's energy is taken from its orbital, as calculated in the same structure without that carrier.", "At a charge of −2, its nearest Se (at first 2.68 Å away) moves about 0.1 Å inwards, and its 3 nearest Te (at first 2.82 Å away) move about 0.3 Å inwards. At a charge of −1, with one unpaired electron and 66% of the atoms' spin on two Te, its nearest Se (at first 2.68 Å away) moves about 0.15 Å inwards, and its 3 nearest Te (at first 2.82 Å away) move about 0.3 Å inwards. At a charge of 0, one Te atom nearby moves 1.0 Å towards the site, and then has 1 Te at 2.81 Å, 1 Mg at 2.84 Å and 1 Cd at 2.84 Å, while one other Te atom moves 0.7 Å towards the site. At a charge of +2, one Te atom nearby moves 3.5 Å, into the empty site, and then has 1 Se at 2.85 Å and 2 Te at 2.90 Å.", "With self-interaction taken out, the study in r²SCAN traps a hole 1.27 eV from the valence-band top, at a charge of −1. Methods can differ by half an eV or more on such a carrier, even on one structure.", "At a charge of 0 at least one starting structure didn't settle, or rearranged the whole cell, and is left out. At a charge of 0 or above, the vacancy's holes can bond the anions around it in many ways. So further starting structures brought those anions together, or moved one towards the empty site. The most promising new structures, if any, were also relaxed in r²SCAN+rVV10, and count where it finds them clearly lower. A still lower one isn't ruled out.", "At a charge of +2 it has in effect become Te on Cd's site beside a vacancy of Te. No barrier to that change was calculated, so a plain vacancy may persist, with other levels. Only the nearest neighbours are listed, so longer bonds may be left out.", "The charge −1 is stable by only 0.01 eV, which is within this method's error, so it may not be stable at all."]}, "run_times": {"this_property": ["Our DFT code, r²SCAN single point, 2 runs (8 atoms): 16 s (32 k-points) and 25 s (147 k-points) on 4 vCPUs (Intel Xeon).", "Our DFT code, r²SCAN single point with band energies, 2 runs (8 atoms, 32 k-points): 8 s (bands at 5 k-points) and 28 s (bands at 85 k-points) on 4 vCPUs (Intel Xeon 6975P-C).", "Our DFT code, HSE06 single point (8 atoms, 32 k-points): 58 s on 16 vCPUs (AMD EPYC).", "Our DFT code, r²SCAN single point with band energies (8 atoms, 75 k-points, bands at 4 k-points): 17 s on 4 vCPUs (AMD EPYC).", "Our DFT code, r²SCAN DFPT Γ-point phonons, permittivity and Born charges with their ground state (8 atoms, 60 k-points, 6×6×6 k-mesh for the density and further k-points of its own for the field's response): 1.8 min on 16 vCPUs (AMD EPYC).", "pydefect, finite-size charge corrections, 58 runs: 2 to 3 s each on 4 vCPUs, summing to 2.3 min.", "Its runs, timed or not, include those on the perfect crystal, and the semilocal search for the defect's structures."]}}